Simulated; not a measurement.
{"formula": "CuGa2AsSe2", "space_group": "I-4m2", "property": "point defect", "of": {"defect": "Cu vacancy"}, "method": {"name": "HSE06 supercell at one k-point, with the atoms held where r²SCAN left them after a search in PBEsol, and corrected for its size", "program": "VASP 6.6.1, with our DFT code for the band gap and the permittivities, and pydefect 0.10.1 for the correction", "known_error": "This sort of defect wasn't checked systematically, but donors' levels deeper than 0.1 eV were 0.3 eV from measured ones on average, and anion vacancies' 0.5 eV."}, "notes": ["A shallow level's depth isn't the hybrid's own, since the model takes its mass and permittivity from the study in r²SCAN.", "The remaining notes are on the crystal's structure and ground state.", "r²SCAN puts Cu's and Ag's filled d levels too high, so such a compound's gap is typically 0.6 to 1.1 eV too narrow, and can close."], "caution": "Some of these results are doubtful; see the notes after them.", "structure": {"cell": {"a": 3.963, "c": 16.921}, "sites": [["Cu", "2a", 0, 0, 0], ["Ga", "4e", 0, 0, 0.3337], ["As", "2c", 0, 0.5, 0.25], ["Se", "4f", 0, 0.5, 0.5803]], "relaxed_in": "r²SCAN", "starting_structure": "a calculated one, made by putting other elements into a structure from the Materials Project or the Crystallography Open Database and relaxing it with the learned potential PET-OMat"}, "values": {"host_band_gap_eV": 0.89, "stable_charges": [0, -1], "transition_levels": [{"charges": "0/-1", "above_valence_band_eV": 0.05, "below_conduction_band_eV": 0.83, "kind": "shallow acceptor"}]}, "ground_state": {"method": "r²SCAN", "program": "our DFT code", "energy_above_hull_meV_per_atom": 12, "magnetic_order": "none"}, "notes_on_the_results": {"notes": ["Charges from +1 to −1 were calculated, in a supercell of 54 atoms whose images lie 11.9 Å apart. There, at one mean-value k-point, away from Γ, VASP relaxed six defect structures with PBEsol, and then, with r²SCAN, the best at each charge that the defect held. A relaxation stops, often at its first step in the second functional, once it is predicted to gain under 4 meV more in the first or 8 meV in the second, and that gain is counted. One that runs out of steps may have up to 50 meV left. The size correction (after Kumagai and Oba) uses a static permittivity of 11.2 to 12.2 by axis, from our DFT code's perturbation theory with r²SCAN. That functional gives this crystal a direct gap of only 0.19 eV, so the permittivity is a rough one, from a coarse k-mesh that avoids the points of high symmetry.", "VASP then ran HSE06 on two of the defect's structures and on the perfect cell, with the atoms held. Those are the states that were stable in r²SCAN or might become so, and the hybrid hasn't tested any other charge. The valence-band top is the perfect cell's highest level, moved by r²SCAN's step from its k-point to the true top, and the gap of 0.9 eV is HSE06's by our DFT code.", "As the Fermi level rises through the gap, the defect's charge goes from 0 to −1. (0/−1) is shallow: no deeper state of its hole was found, and a hydrogen-like model with a calculated band mass of 0.53 free-electron masses binds it by roughly 0.051 eV. No positive state was found to be stable in the gap.", "Counting from the valence-band top, the study from r²SCAN's energies, in the same gap, has (0/−1) shallow, about 0.051 eV from the valence-band top by a hydrogen-like model.", "At a charge of −1, its 4 nearest Se (at first 2.40 Å away) move about 0.05 Å inwards.", "In HSE06 some of the charge is in a band at a charge of 0, so that state is left out.", "These further numbers aren't settled. A state at a charge of 0 isn't counted, since some of the charge is in a band. If it is counted, then by HSE06's own states, at 0 and −1, (0/−1) lies 0.10 eV above the valence-band top. The energy of so spread a hole depends on the cell. At its one k-point, the perfect crystal's highest filled level lies 0.14 eV below the valence-band top, and the hole gains up to 0.11 eV by exchange with itself."]}, "run_times": {"this_property": ["Our DFT code, r²SCAN single point (6 atoms, 64 k-points): 6 s on 4 vCPUs (AMD EPYC).", "Our DFT code, HSE06 single point with band energies, 2 runs (6 atoms, 147 k-points): 45 s (bands at 1 k-point) and 72 s (bands at 3 k-points) on 16 vCPUs (AMD EPYC).", "Our DFT code, HSE06 single point (6 atoms, 147 k-points): 40 s on 16 vCPUs (AMD EPYC).", "Our DFT code, r²SCAN single point with band energies (6 atoms, 144 k-points, bands at 4 k-points): 8 s on 4 vCPUs (AMD EPYC).", "Our DFT code, r²SCAN DFPT permittivity and Born charges with their ground state (6 atoms, 64 k-points): 4.4 min on 4 vCPUs (AMD EPYC).", "Our DFT code, r²SCAN DFPT Γ-point phonons with their ground state (6 atoms, 64 k-points): 14 min on 4 vCPUs (AMD EPYC).", "pydefect, finite-size charge corrections, 6 runs: 2 to 3 s each on 4 vCPUs, summing to 14 s.", "Its runs, timed or not, include those on the perfect crystal, and the semilocal search for the defect's structures."]}}